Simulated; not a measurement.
{"formula": "C14H12CdN6O2S2", "space_group": "P2_1/c", "property": "electric field gradients and quadrupole couplings", "method": {"name": "r²SCAN+rVV10", "program": "dft", "known_error": "In our tests on 74 crystals, 83 quadrupole couplings of various elements lay typically 10% from the measured ones, and within 25% four times in five, though small ones can be far off."}, "notes": ["The gradients are for atoms at rest. Vzz is the tensor's principal value of largest size. A coupling is the size of eQVzz/h, for the isotope's tabulated quadrupole moment Q (Stone, IAEA, INDC(NDS)-0833, 2021). A site's number counts its element's sites in the structure's order.", "Our tests had no ²H, and no ¹⁴N in a molecule. Where water or a CH₃, NH₃ or NH₄ group turns, a measured coupling is an average, and can be far smaller.", "The remaining notes are on the crystal's structure and ground state.", "The gap in r²SCAN+rVV10 is typically 20 to 30% too narrow, by our tests."], "caution": "Some of these results are doubtful; see the notes after them.", "values": {"sites": {"Cd": {"Vzz_1e21_V_per_m2": -7.68, "asymmetry": 0.79}, "C1": {"Vzz_1e21_V_per_m2": -3.2, "asymmetry": 0.06}, "C2": {"Vzz_1e21_V_per_m2": 3.29, "asymmetry": 0.79}, "C3": {"Vzz_1e21_V_per_m2": 3.21, "asymmetry": 0.82}, "C4": {"Vzz_1e21_V_per_m2": 3.49, "asymmetry": 0.22}, "C5": {"Vzz_1e21_V_per_m2": 3.2, "asymmetry": 0.08}, "C6": {"Vzz_1e21_V_per_m2": 3.07, "asymmetry": 0.47}, "C7": {"Vzz_1e21_V_per_m2": 3.56, "asymmetry": 0.32}, "O": {"Vzz_1e21_V_per_m2": -14.7, "asymmetry": 0.35, "isotope": "17O", "quadrupole_coupling_size_MHz": 9.09, "highest_NQR_line_MHz": 2.66}, "N1": {"Vzz_1e21_V_per_m2": -3.81, "asymmetry": 0.25, "Vzz_axis": "towards a neighbouring C", "isotope": "14N", "quadrupole_coupling_size_MHz": 1.88, "highest_NQR_line_MHz": 1.53}, "N2": {"Vzz_1e21_V_per_m2": -7.3, "asymmetry": 0.3, "Vzz_axis": "at 59° to its shortest bond (to C)", "isotope": "14N", "quadrupole_coupling_size_MHz": 3.61, "highest_NQR_line_MHz": 2.97}, "N3": {"Vzz_1e21_V_per_m2": -6.7, "asymmetry": 0.28, "Vzz_axis": "at 90° to the line to its nearest atom, an H", "isotope": "14N", "quadrupole_coupling_size_MHz": 3.31, "highest_NQR_line_MHz": 2.71}, "H1": {"Vzz_1e21_V_per_m2": 2.79, "asymmetry": 0.07, "isotope": "2H", "quadrupole_coupling_size_MHz": 0.193, "highest_NQR_line_MHz": 0.148}, "H2": {"Vzz_1e21_V_per_m2": 2.73, "asymmetry": 0.07, "isotope": "2H", "quadrupole_coupling_size_MHz": 0.189, "highest_NQR_line_MHz": 0.145}, "H3": {"Vzz_1e21_V_per_m2": 2.62, "asymmetry": 0.09, "isotope": "2H", "quadrupole_coupling_size_MHz": 0.181, "highest_NQR_line_MHz": 0.14}, "H4": {"Vzz_1e21_V_per_m2": 2.87, "asymmetry": 0.03, "isotope": "2H", "quadrupole_coupling_size_MHz": 0.198, "highest_NQR_line_MHz": 0.15}, "H5": {"Vzz_1e21_V_per_m2": 3.55, "asymmetry": 0.16, "isotope": "2H", "quadrupole_coupling_size_MHz": 0.245, "highest_NQR_line_MHz": 0.194}, "H6": {"Vzz_1e21_V_per_m2": 3.19, "asymmetry": 0.19, "isotope": "2H", "quadrupole_coupling_size_MHz": 0.22, "highest_NQR_line_MHz": 0.176}, "S": {"Vzz_1e21_V_per_m2": 21.4, "asymmetry": 0.19, "isotope": "33S", "quadrupole_coupling_size_MHz": 35.8, "highest_NQR_line_MHz": 18.0}}}, "structure": {"cell": {"a": 11.541, "b": 9.365, "c": 8.068, "beta": 110.66}, "sites": [["Cd", "2a", 0, 0, 0], ["C", "4e", 0.0751, 0.1659, 0.4021], ["C", "4e", 0.2159, 0.0382, 0.8388], ["C", "4e", 0.2272, 0.6822, 0.4701], ["C", "4e", 0.322, 0.0128, 0.8005], ["C", "4e", 0.3331, 0.7164, 0.4356], ["C", "4e", 0.3834, 0.6165, 0.3523], ["C", "4e", 0.5001, 0.6559, 0.3216], ["O", "4e", 0.4522, 0.2258, 0.6297], ["N", "4e", 0.0214, 0.2425, 0.9436], ["N", "4e", 0.1706, 0.5558, 0.4246], ["N", "4e", 0.4517, 0.0607, 0.2595], ["H", "4e", 0.1654, 0.1372, 0.7993], ["H", "4e", 0.1845, 0.7431, 0.0338], ["H", "4e", 0.3537, 0.095, 0.7322], ["H", "4e", 0.3772, 0.6808, 0.9735], ["H", "4e", 0.3755, 0.09, 0.2859], ["H", "4e", 0.4875, -0.0383, 0.2976], ["S", "4e", 0.151, 0.0382, 0.3467]], "relaxed_in": "r²SCAN+rVV10", "starting_structure": "a measured one from the Crystallography Open Database"}, "ground_state": {"method": "r²SCAN+rVV10", "program": "dft", "energy_above_hull_meV_per_atom": 202, "magnetic_order": "none"}, "notes_on_the_results": {"notes": ["By Löwdin's projections, N1's p orbital along the axis of Vzz holds 1.46 electrons, and the two across it 1.24 each on average; N2's p orbital along the axis of Vzz holds 1.59 electrons, and the two across it 1.18 each on average; N3's p orbital along the axis of Vzz holds 1.63 electrons, and the two across it 1.30 each on average. These counts move charge from anions to cations, so they compare only between sites with like neighbours, and to about 0.03 electron. In our tests such counts followed large changes of a gradient, but not always those of about 10%.", "Where the asymmetry is near 1, Vzz's sign and axis say little.", "The remaining notes are on the crystal's structure and ground state.", "Its volume ends 7% smaller than in the measured structure from which it began. The calculation leaves out thermal and zero-point expansion."]}, "run_times": {"this_property": ["r²SCAN+rVV10 single point with electric field gradients (74 atoms, 48 k-points): 27 s on 16 vCPUs (AMD EPYC).", "r²SCAN+rVV10 single point (74 atoms, 48 k-points): 59 s on 16 vCPUs (AMD EPYC).", "Together these used 23 vCPU-minutes."]}}